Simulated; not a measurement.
{"formula": "BaSn2P2", "space_group": "R-3m", "property": "relaxed structure and formation energy", "method": {"name": "r²SCAN+rVV10", "program": "dft", "known_error": "On layered crystals in our tests, it missed measured formation enthalpies by 0.08 eV per atom and volumes by 1.9% on average. Its competing phases and elements may have used one too. Put on one zero, their energies agreed within 0.13 meV per atom in nine of ten, but about one magnetic run in fifty ended in another state."}, "notes": ["A learned potential took the relaxation's first steps, and DFT finished it. No distortion of lower symmetry was looked for, except any that an order of spins or orbitals brings, so the crystal may be unstable against one.", "The values with spin–orbit coupling rest on a further run, with no atom moved. All the others leave it out.", "The hull is built from a list of measured and predicted phases of these elements, in the same method. Most of those were relaxed by a learned potential and then loosely by DFT, which in a few left the potential's cell as it was.", "The formation energy is relative to bcc Ba, grey Sn and black P (measured enthalpies usually start from red P or else from white P, which lies higher)."], "caution": "Some of these results are doubtful; see the notes after them.", "values": {"formation_energy_eV_per_atom": -0.613, "energy_above_hull_meV_per_atom": 6, "cohesive_energy_eV_per_atom": 3.86, "band_gap_eV": 0.0, "states_at_fermi_level_per_eV_per_atom": 0.014, "unenhanced_sommerfeld_coefficient_mJ_per_K2_per_mol_of_atoms": 0.03, "density_g_per_cm3": 5.3, "volume_Å3_per_atom": 27.36, "magnetic_order": "none", "formation_energy_with_spin_orbit_eV_per_atom": -0.608, "band_gap_with_spin_orbit_eV": 0.0, "states_at_fermi_level_with_spin_orbit_per_eV_per_atom": 0.014, "dimensions_of_bonding": 2, "is_polar": false, "nearest_neighbours_Å": {"Sn–P": 2.73, "Ba–P": 3.2}, "neighbours": {"Ba": "6 P at 3.20 Å [BaP₆ octahedron, angles 81 to 99°]", "Sn": "3 P at 2.73 Å and 3 Sn at 3.34 Å", "P": "3 Sn at 2.73 Å and 3 Ba at 3.20 Å"}, "lowest_mixture_of_other_formulas": [{"formula": "Ba3Sn2P4", "space_group": "P2_1/c", "share_of_atoms": 0.36, "formation_energy_eV_per_atom": -0.964, "structure_is_from": "the Materials Project"}, {"formula": "BaP3", "space_group": "C2/m", "share_of_atoms": 0.32, "formation_energy_eV_per_atom": -0.849, "structure_is_from": "the Materials Project"}, {"formula": "Sn", "share_of_atoms": 0.32}], "energy_above_that_mixture_meV_per_atom": 6}, "structure": {"cell": {"a": 4.172, "c": 27.227}, "sites": [["Ba", "3a", 0, 0, 0], ["Sn", "6c", 0, 0, 0.209], ["P", "6c", 0, 0, 0.4107]], "relaxed_in": "r²SCAN+rVV10", "before_relaxation": {"source": "a calculated one from the Alexandria database", "space_group": "R-3m", "cell": {"a": 4.216, "c": 27.663}, "sites": [["Ba", "3a", 0, 0, 0], ["Sn", "6c", 0, 0, 0.2102], ["P", "6c", 0, 0, 0.4099]]}}, "notes_on_the_results": {"notes": ["The states at the Fermi level are averaged over about 0.1 eV. The mesh of k-points doesn't resolve so few, so they and the Sommerfeld coefficient are only rough.", "Through its 6 P, Ba shares edges with 6 Ba and 6 Sn, and corners with 6 Sn. Through its 3 P, Sn shares edges with 3 Ba, and corners with 3 Ba and 6 Sn (Sn–P–Sn 100°).", "The strongest bonds, judged by their lengths, form layers, and the shortest contact between those is Sn–Sn at 3.34 Å.", "An estimate puts this formula's other structure higher. It rests on a stored DFT result in the DFT code's r²SCAN, shifted by a fit to the scale of the DFT code's r²SCAN+rVV10. Only the shift depends on a structure that a learned potential relaxed. The nearest is in space group P4_2mc, and is estimated to lie about 45 meV per atom higher.", "The relaxed crystal is itself among the listed phases, one from Alexandria.", "No moments survive from a start with parallel spins.", "Any gap is under 0.05 eV, as the valence and conduction bands touch or nearly do.", "With spin–orbit coupling any gap is at most 0.05 eV.", "Its bands, in r²SCAN+rVV10, touch or overlap only slightly, and that functional can close a real gap."]}, "run_times": {"relaxation_and_ground_state": ["The learned potential PET-MAD, first guess at the structure, which DFT may not use (5 atoms): 11 s on 4 vCPUs (Intel Xeon).", "r²SCAN+rVV10 single point, 3 runs (5 atoms): from 4 s (338 k-points, light settings) to 10 s (100 k-points, spin-polarised) on 4 vCPUs, summing to 22 s.", "r²SCAN+rVV10 relaxation (5 atoms, 338 k-points, 7 steps): 5 s on 16 vCPUs (AMD EPYC).", "r²SCAN+rVV10 relaxation (5 atoms, 722 k-points, 4 steps): 14 s on 4 vCPUs (Intel Xeon Platinum 8488C).", "r²SCAN+rVV10 single point with band energies, 3 runs (5 atoms, 392 k-points): from 4 s (bands at 19 k-points) to 16 s (bands at 610 k-points) on 4 vCPUs (AMD EPYC), summing to 31 s.", "r²SCAN+rVV10 single point with density of states (5 atoms, 196 k-points, 1,568-point k-mesh for the density of states): 8 s on 4 vCPUs (Intel Xeon 6975P-C).", "r²SCAN+rVV10+SOC single point with density of states (5 atoms, 196 k-points, 1,568-point k-mesh for the density of states): 57 s on 4 vCPUs (AMD EPYC 9R45).", "r²SCAN+rVV10+SOC single point with band energies (5 atoms, 196 k-points, bands at 8 k-points): 18 s on 4 vCPUs (Intel Xeon Platinum 8259CL).", "Together these used 12 vCPU-minutes."]}}